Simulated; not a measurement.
{"formula": "ZrFe4In", "space_group": "F-43m", "property": "orbital make-up of the electronic states", "method": {"name": "r²SCAN, with Löwdin's projections of the states", "program": "our DFT code", "known_error": "In our tests on 61 crystals, our DFT code and VASP agreed within 0.05 eV on a centre and 1 point on a share nine times in ten, but another choice of orbitals often changes a share by 10 to 60% of itself, and typically moves a centre by 0.1 eV, or by 0.3 for an early metal's d and 0.7 for a metal's p."}, "notes": ["Our DFT code projects the states on free atoms' orbitals, made orthogonal by Löwdin's method, and our own script averages over energy, so counts and shares are approximate.", "A shell's centre is the mean energy of the middle 80% of its filled states, over all its element's atoms, and its marks are the means around their 10% and 90% points. Its count includes its share of the bonds, so a formally empty shell has one too.", "Energies are from the Fermi level, and states are counted down to −12 eV, or −17 for Zr 4d, In 5s and In 5p. A shell may have gaps between its marks, so its centre is a mean and needn't be a level. Weight in a distant band can pull a mark far out, and the centre too.", "Densities of states are of both spins, and are converged to about 5%, except beside narrow peaks and in dips. Those at the Fermi level are averaged over about 0.1 eV, so beside a steep edge they take in its tail.", "The rest of the states lies in shells that aren't named, such as most elements' outer s, or in no orbital, as between the atoms. Most metals' empty p shells aren't projected on, so their neighbours' counts and shares take in part of that weight.", "These states are calculated without spin–orbit coupling, which would split In 5p.", "The remaining notes are on the crystal's structure and ground state.", "r²SCAN puts the magnetic metals Cr, Fe and Co too low in energy beside many of their compounds, so one that has been made can seem unstable, most of all where that element is among its competing phases.", "r²SCAN can give a metal moments that are too large, or that the real one lacks, and can choose the wrong order."], "structure": {"cell": {"a": 7.077}, "sites": [["Zr", "4a", 0, 0, 0], ["Fe", "16e", 0.6264, 0.6264, 0.6264], ["In", "4c", 0.25, 0.25, 0.25]], "relaxed_in": "r²SCAN", "starting_structure": "a calculated one from the Alexandria database"}, "values": {"filled_shells": {"Zr 4d": {"electrons_per_atom": 3.3, "centre_eV": -2.24, "lower_mark_eV": -5.0, "upper_mark_eV": -0.4}, "Fe 3d": {"electrons_per_atom": 6.7, "centre_eV": -2.4, "lower_mark_eV": -4.1, "upper_mark_eV": -0.7}, "In 5s": {"electrons_per_atom": 1.2, "centre_eV": -6.62, "lower_mark_eV": -8.2, "upper_mark_eV": -2.5}, "In 5p": {"electrons_per_atom": 2.7, "centre_eV": -3.25, "lower_mark_eV": -5.6, "upper_mark_eV": -0.7}}, "states_at_the_fermi_level_per_eV_per_atom": 1.04, "mean_states_per_eV_per_atom_in_ranges_from_the_fermi_level": {"−1.5 to 0 eV": 1.11, "−0.3 to 0 eV": 0.96, "0 to 0.3 eV": 0.64, "0 to 1.5 eV": 0.56}, "shares_at_the_fermi_level_percent": {"Fe 3d": 68, "Zr 4d": 14, "In 5p": 7, "the rest": 11}, "states_at_the_fermi_level_per_eV_per_atom_of_its_element": {"Zr 4d": 0.87, "Fe 3d": 1.07, "In 5s": 0.019, "In 5p": 0.42}}, "ground_state": {"method": "r²SCAN", "program": "our DFT code", "energy_above_hull_meV_per_atom": 43, "magnetic_order": "ferrimagnetic"}, "notes_on_the_results": {"notes": ["Within 1.5 eV of the Fermi level the density of states, per eV and atom and averaged over about 0.1 eV, is highest (1.64) at −1.15 eV. Within 1.5 eV of the Fermi level it is lowest (0.30) at +0.80 eV."]}, "run_times": {"this_property": ["Our DFT code, r²SCAN single point with density of states (6 atoms, 9×9×9 k-mesh, 16×16×16 k-mesh for the density of states, spin-polarised): 61 s on 4 vCPUs (AMD EPYC)."]}}